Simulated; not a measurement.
{"formula": "CsSbClF3", "space_group": "I-42m", "property": "lattice thermal conductivity", "of": {"temperature_K": 300}, "method": {"name": "harmonic phonons by finite displacements in r²SCAN", "program": "Our DFT code for the forces and phonopy 4.13 for the interpolation, with our own scripts for the force constants and sums", "known_error": "In our tests of r²SCAN, 11 of 136 crystals with a measured structure had an imaginary mode, and in 7 crystals whose lowest mode was at 20i to 73i cm⁻¹, VASP's lay within 9 cm⁻¹ of it."}, "notes": ["Wavevectors q are in the reciprocal axes of the conventional cell.", "The values leave out spin–orbit coupling.", "The remaining notes are on the crystal's structure and ground state.", "The gap of a halide in r²SCAN is typically 25 to 35% too narrow, by our tests.", "With spin–orbit coupling a gap in r²SCAN is usually too narrow, so it needn't be nearer the real one than the gap without."], "caution": "Some of these results are doubtful; see the notes after them.", "structure": {"cell": {"a": 9.898, "c": 11.705}, "sites": [["Cs", "4d", 0, 0.5, 0.25], ["Cs", "4e", 0, 0, 0.1964], ["Sb", "8i", 0.2105, 0.2105, 0.459], ["Cl", "8f", 0.2912, 0, 0], ["F", "8i", 0.2209, 0.2209, 0.8148], ["F", "16j", 0.0316, 0.2243, 0.3829]], "relaxed_in": "r²SCAN", "starting_structure": "a measured one from the Crystallography Open Database"}, "values": {"conductivity_W_per_m_K": null}, "ground_state": {"method": "r²SCAN", "program": "our DFT code", "energy_above_hull_meV_per_atom": 0, "magnetic_order": "none"}, "notes_on_the_results": {"notes": ["No conductivity was calculated, since the Boltzmann equation needs every phonon to be real.", "There are imaginary modes at 1 of the 4 wavevectors that were calculated. The lowest calculated mode is 19i cm⁻¹ at the zone-boundary point q = (0, 0, 1). It has 52% of its kinetic energy on F, 29% on Cl and 17% on Cs. F moves furthest. So the crystal would probably distort at 0 K, unless zero-point motion prevents it. Heat can make such a structure stable, which harmonic phonons can't show."]}, "run_times": {"this_property": ["Our DFT code, r²SCAN single point (24 atoms, 32 k-points): 26 s on 4 vCPUs (AMD EPYC).", "Our DFT code, r²SCAN single point, 90 runs: from 11 s (24 atoms, 32 k-points) to 35 s (48 atoms, 16 k-points) on 16 vCPUs (AMD EPYC), summing to 31 min.", "Our DFT code, r²SCAN DFPT permittivity and Born charges with their ground state (24 atoms, 16 k-points, further k-points of its own for the field's response): 15 s on 16 vCPUs (AMD EPYC).", "phonopy, phonon spectrum and thermal properties from given force constants (24 atoms): 5 s on 4 vCPUs (AMD EPYC).", "phonopy, phonon density of states from given force constants (24 atoms): 3 s on 4 vCPUs (AMD EPYC).", "Together these used 8.5 vCPU-hours."]}}